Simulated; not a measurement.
{"formula": "Pr5NiPb3", "space_group": "P6_3/mcm", "property": "plasma frequency and Fermi velocity", "method": {"name": "r²SCAN", "program": "Our DFT code and BoltzTraP2 26.3.1", "known_error": "In our tests on 28 metals, its plasma frequencies missed the measured ones by 13% in the median and were mostly too high, most of all in the magnets Fe and FeSn, at 1.7 and 2.6 times the measured."}, "notes": ["BoltzTraP2 interpolated the bands from 240 irreducible k-points. The sums over the Fermi surface are at 300 K, without spin–orbit coupling. The plasma frequency is Drude's, unscreened. All electrons are taken to have one mean free path λ, which isn't calculated. Correlations that make electrons heavier are left out.", "These are the figures of the magnetic order that is given, and can change much with that order.", "The remaining notes are on the crystal's structure and ground state.", "Pr is calculated as trivalent, with its 4f electrons held in the core, so their moment and levels are left out. Its PAW file is pslibrary's, regenerated with an added f projector that was set by agreement with VASP.", "The ground state's values with spin–orbit coupling are our DFT code's without it, plus the changes that VASP finds in r²SCAN, since our DFT code can't add it with our PAW files that hold 4f electrons in the core."], "caution": "The crystal's structure or ground state is in some doubt; see the notes after the results.", "structure": {"cell": {"a": 9.509, "c": 7.065}, "sites": [["Pr", "4d", "1/3", "2/3", 0], ["Pr", "6g", 0.2393, 0, 0.25], ["Ni", "2b", 0, 0, 0], ["Pb", "6g", 0.6003, 0, 0.25]], "relaxed_in": "r²SCAN", "starting_structure": "a calculated one from the Materials Project"}, "values": {"plasma_frequency_eV": 1.7, "rms_fermi_velocity_1e5_m_per_s": 2.15, "resistivity_times_mean_free_path_1e-16_ohm_m2": 41.5, "lowest_plasma_frequency_eV": 1.35, "highest_plasma_frequency_eV": 2.23, "resistivity_times_mean_free_path_along_best_axis_1e-16_ohm_m2": 26.2, "resistivity_times_mean_free_path_along_worst_axis_1e-16_ohm_m2": 58.5, "spin_polarisation_of_current_percent": 45}, "ground_state": {"method": "r²SCAN", "program": "our DFT code", "energy_above_hull_meV_per_atom": 38, "magnetic_order_without_4f_moments": "ferromagnetic", "kind_of_order_is_decided_in_this_method": false}, "notes_on_the_results": {"notes": ["The plasma frequency is 1.35 eV in the ab plane and 2.23 along c, with a root mean square of 1.70.", "The resistivity times λ is 58.5 × 10⁻¹⁶ Ω m² in the ab plane and 26.2 along c, with a harmonic mean of 41.5.", "The mean plasma frequency is 1.44 eV for the majority spin and 0.89 eV for the minority spin, which add in squares. In these sums the two spins have 0.52 and 0.20 states per eV and atom, with root-mean-square velocities of 2.16 and 2.13 × 10⁵ m/s. With one relaxation time, the current's spin polarisation is 45%, in favour of the majority spin.", "The remaining notes are on the crystal's structure and ground state.", "The magnetic order is undecided, since the lowest states are too close to rank with confidence. DFT often gives a metal weak moments, outside its 4f shells, that the real one lacks, so this one's may not be real. In the real crystal, ordered 4f spins can induce such weak moments, and set their order."]}, "run_times": {"this_property": ["Our DFT code, r²SCAN single point with band energies, 7 runs (18 atoms, 189 k-points, spin-polarised): from 44 s (bands at 20 k-points) to 2.5 min (bands at 320 k-points) on 16 vCPUs (AMD EPYC), summing to 11 min.", "BoltzTraP2, band interpolation and Boltzmann transport, 4 runs (18 atoms): from 5 s (26 bands, 98 irreducible k-points) to 7 s (26 bands, 48 irreducible k-points) on 4 vCPUs (Intel Xeon), summing to 25 s.", "Together these used 3.1 vCPU-hours."]}}